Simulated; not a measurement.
{"formula": "PbO", "space_group": "Pmn2_1", "property": "Raman spectrum", "method": {"name": "harmonic modes at Γ, from force constants by displacements in r²SCAN+rVV10, and Born charges and Raman tensors by perturbation theory in r²SCAN, with Placzek's formula for a powder's areas at 532 nm and 300 K, off resonance", "program": "The DFT code, with our own scripts for the modes, their symmetries and their areas", "known_error": "In our tests on 40 insulators, half of 110 measured Raman lines were met within 1.4%, and nine in ten within 7%; the line of largest area was the one that is measured strongest in 8 of 10 crystals (whose spectra we took from memory), and no efficiency was set against a measured one."}, "notes": ["Strongest means of largest area. Widths aren't calculated, and a narrow line may stand taller.", "Only a few kinds of bond are examined in naming a mode's motion, so it may also stretch others.", "The vibrations are calculated without spin–orbit coupling, which can shift them with such heavy atoms.", "Stability away from Γ wasn't calculated.", "The remaining notes are on the crystal's structure and ground state.", "The gap in r²SCAN+rVV10 is typically 20 to 30% too narrow, by our tests.", "With spin–orbit coupling a gap in r²SCAN+rVV10 is usually too narrow, so it needn't be nearer the real one than the gap without."], "caution": "Some of these results are doubtful; see the notes after them.", "structure": {"cell": {"a": 3.489, "b": 6.042, "c": 3.567}, "sites": [["Pb", "2a", 0, 0.2292, 0], ["O", "2a", 0, 0.8657, 0.0882]], "relaxed_in": "r²SCAN+rVV10", "starting_structure": "a calculated one from the Alexandria database"}, "values": {"lines_allowed_by_symmetry": 9, "strongest_line_cm-1": 173, "strongest_line_percent_of_area": 57, "strongest_line_efficiency_1e-9_per_cm_per_sr": 2600, "total_efficiency_1e-9_per_cm_per_sr": 4700, "lines": [{"frequency_cm-1": 58, "symmetry": "A2", "area_percent_of_strongest": "<1", "kinetic_energy_and_motion": "Pb 100%"}, {"frequency_cm-1": 66, "symmetry": "B2", "area_percent_of_strongest": 1, "kinetic_energy_and_motion": "Pb 100%"}, {"frequency_cm-1": 123, "symmetry": "A1", "area_percent_of_strongest": 27, "kinetic_energy_and_motion": "Pb 64%, O 36%"}, {"frequency_cm-1": 158, "symmetry": "B1", "area_percent_of_strongest": 26, "kinetic_energy_and_motion": "O 93%; stretches Pb–O"}, {"frequency_cm-1": 173, "symmetry": "A1", "area_percent_of_strongest": 100, "kinetic_energy_and_motion": "O 58%, Pb 42%"}, {"frequency_cm-1": 295, "symmetry": "B2", "area_percent_of_strongest": 1, "kinetic_energy_and_motion": "O 99%"}, {"frequency_cm-1": 302, "symmetry": "A2", "area_percent_of_strongest": 1, "kinetic_energy_and_motion": "O 100%; stretches Pb–O"}, {"frequency_cm-1": 418, "symmetry": "A1", "area_percent_of_strongest": 17, "kinetic_energy_and_motion": "O 99%; stretches Pb–O"}, {"frequency_cm-1": 441, "symmetry": "B2", "area_percent_of_strongest": 1, "kinetic_energy_and_motion": "O 93%; stretches Pb–O"}], "optical_modes_by_where_symmetry_allows_them": {"Raman": "2A2", "Raman and infrared": "3A1 + B1 + 3B2"}, "mean_electronic_permittivity": 6.63}, "ground_state": {"method": "r²SCAN+rVV10", "program": "dft", "energy_above_hull_meV_per_atom": 35, "magnetic_order": "none"}, "notes_on_the_results": {"notes": ["In the vibration at 173 cm⁻¹, with the largest move of an atom taken as 0.1 Å, the first-order changes of length include +0.02 to +0.07 Å for Pb–O (2.22 to 2.35 Å long, and changing most at 2.35).", "With a least direct gap of only 2.34 eV in r²SCAN+rVV10, the Raman strengths are rough, and in our test a gap of 1.2 eV gave ZnO the wrong strongest line. They grow fast as a gap narrows, so any error in the gap shows in them, and a laser of 2.33 eV that is near the real gap, or above it, gives other strengths, by resonance.", "Polar modes are given at their transverse frequencies, with only the Raman area that is scattered within about 15 cm⁻¹ of those. Their longitudinal and oblique waves scatter at other frequencies, up to 535 cm⁻¹, and are left out of the lines, the total and the shares.", "The remaining notes are on the crystal's structure and ground state.", "The crystal lies 35 meV per atom above another structure of this formula, a measured one (COD 9012701) in space group P4/nmm."]}, "run_times": {"this_property": ["r²SCAN+rVV10 finite-difference Γ-point phonons with their ground state (4 atoms, 192 k-points): 12 s on 16 vCPUs (AMD EPYC).", "r²SCAN DFPT permittivity and Born charges with their ground state (4 atoms, 192 k-points, further k-points of its own for the field's response): 38 s on 4 vCPUs (Intel Xeon).", "r²SCAN DFPT Raman tensors and χ⁽²⁾ with their ground state (4 atoms, 196 k-points, 660-point k-mesh for the density and further k-points of its own for the field's response): 1.8 min on 16 vCPUs (Intel Xeon).", "Together these used 34 vCPU-minutes."]}}